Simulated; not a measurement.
{"formula": "Cu3CrTe3S", "space_group": "R3m", "property": "relaxed structure and formation energy", "method": {"name": "r²SCAN", "program": "dft", "known_error": "On magnetic metals in our tests, it missed measured formation enthalpies by 0.08 eV per atom and volumes by 2% on average. Its competing phases and elements may have used any of our builds. Put on one zero, their energies agreed within 0.13 meV per atom in nine of ten, but about one magnetic run in fifty ended in another state."}, "notes": ["A learned potential took the relaxation's first steps, and DFT finished it. No distortion of lower symmetry was looked for, except any that an order of spins or orbitals brings, so the crystal may be unstable against one.", "The values with spin–orbit coupling rest on a further run, with no atom moved and the spins started along c. All the others leave it out.", "The hull is built from a list of measured and predicted phases of these elements, in the same method. Most of those were relaxed by a learned potential and then loosely by DFT, which in a few left the potential's cell as it was.", "In our tests the cohesive energies of 22 transition metals missed by 0.4 eV per atom on average, and a compound carries its elements' errors in proportion.", "The states at the Fermi level are averaged over about 0.1 eV.", "Our list of phases has no other structure of this formula, so none was compared.", "Without a U, r²SCAN can turn an insulating sulfide or selenide with moments into a metal, as r²SCAN did GaV₄S₈ in our tests, though most such metals had no gap in HSE06 either.", "r²SCAN can give a metal moments that are too large, or that the real one lacks, and can choose the wrong order."], "caution": "Some of these results are doubtful; see the notes after them.", "values": {"formation_energy_eV_per_atom": -0.237, "energy_above_hull_meV_per_atom": 95, "cohesive_energy_eV_per_atom": 3.35, "band_gap_eV": 0.0, "states_at_fermi_level_per_eV_per_atom": 0.27, "unenhanced_sommerfeld_coefficient_mJ_per_K2_per_mol_of_atoms": 0.64, "density_g_per_cm3": 5.66, "volume_Å3_per_atom": 24.12, "magnetic_order": "antiferromagnetic", "kind_of_order_is_decided_in_this_method": true, "net_moment_μB_per_formula_unit": 0.0, "formation_energy_with_spin_orbit_eV_per_atom": -0.233, "band_gap_with_spin_orbit_eV": 0.0, "states_at_fermi_level_with_spin_orbit_per_eV_per_atom": 0.28, "dimensions_of_bonding": 3, "is_polar": true, "nearest_neighbours_Å": {"Cr–S": 2.22, "Cu–S": 2.28, "Cr–Te": 2.56}, "neighbours": {"Cu": "1 S at 2.28 Å, 3 Te (2 at 2.57 and 1 at 2.59 Å) and 2 Cr at 2.82 and 2.96 Å [CuSTe₃ tetrahedron, angles 107 to 114°]", "Cr": "1 S at 2.22 Å, 3 Te at 2.56 Å and 6 Cu (3 at 2.82 and 3 at 2.96 Å) [CrSTe₃ tetrahedron]", "Te": "1 Cr at 2.56 Å and 3 Cu (2 at 2.57 and 1 at 2.59 Å)", "S": "1 Cr at 2.22 Å and 3 Cu at 2.28 Å"}, "shortest_distances_of_other_pairs_Å": {"Cu–Cu": 3.85}, "lowest_mixture_of_other_formulas": [{"formula": "CuTe", "space_group": "C2/m", "share_of_atoms": 0.417, "formation_energy_eV_per_atom": -0.091, "structure_is_from": "our own calculations"}, {"formula": "Cu7Te4", "space_group": "P-3m1", "share_of_atoms": 0.229, "formation_energy_eV_per_atom": -0.081, "structure_is_from": "OQMD"}, {"formula": "Cr2S3", "space_group": "R-3", "share_of_atoms": 0.208, "formation_energy_eV_per_atom": -1.044, "structure_is_from": "the Materials Project"}, {"formula": "CuCr2Te4", "space_group": "Fd-3m", "share_of_atoms": 0.146, "formation_energy_eV_per_atom": -0.399, "structure_is_from": "the Materials Project"}], "energy_above_that_mixture_meV_per_atom": 95}, "structure": {"cell": {"a": 8.085, "c": 10.224}, "sites": [["Cu", "9b", 0.1588, 0.8412, 0], ["Cr", "3a", 0, 0, 0.1693], ["Te", "9b", 0.1728, 0.8272, 0.2522], ["S", "3a", 0, 0, 0.9521]], "relaxed_in": "r²SCAN", "before_relaxation": {"source": "a calculated one, made by putting other elements into a structure from the Materials Project or the Crystallography Open Database and relaxing it with the learned potential PET-OMat", "space_group": "R3m", "cell": {"a": 8.062, "c": 10.437}, "sites": [["Cu", "9b", 0.1598, 0.8402, 0], ["Cr", "3a", 0, 0, 0.1673], ["Te", "9b", 0.1728, 0.8272, 0.2481], ["S", "3a", 0, 0, 0.9567]]}}, "notes_on_the_results": {"notes": ["Through its 3 Te and 1 S, Cu shares edges with 2 Cr, and corners with 8 Cu (Cu–S/Te–Cu 107 to 116°). Through its 3 Te and 1 S, Cr shares edges with 6 Cu.", "The formation energy is relative to fcc Cu, antiferromagnetic bcc Cr, trigonal Te and orthorhombic S₈.", "The CuTe in the mixture lies 12 meV per atom below a measured form, which is in space group Pmmn (COD 1526237).", "In its magnetic order, a distortion strains the crystal by up to 1.7%, which is averaged out in the structure that is given.", "Its electrons could fill whole bands, but these overlap the next by at least 0.76 eV."]}, "run_times": {"relaxation_and_ground_state": ["r²SCAN single point, 5 runs (8 atoms): from 8 s (54 k-points, spin-polarised) to 41 s (432 k-points, spin-polarised) on 4 vCPUs (AMD EPYC), summing to 95 s.", "r²SCAN single point, 9 runs (spin-polarised): from 11 s (16 atoms, 128 k-points, light settings) to 74 s (16 atoms, 216 k-points) on 16 vCPUs (AMD EPYC), summing to 5.0 min.", "r²SCAN relaxation, 2 runs (spin-polarised, 5 steps): 16 s (8 atoms, 256 k-points) and 58 s (16 atoms, 100 k-points) on 16 vCPUs (AMD EPYC).", "r²SCAN single point with band energies (16 atoms, 216 k-points, bands at 150 k-points, spin-polarised): 1.8 min on 16 vCPUs (AMD EPYC).", "r²SCAN single point with density of states (16 atoms, 50 k-points, 400-point k-mesh for the density of states, spin-polarised): 58 s on 16 vCPUs (AMD EPYC).", "r²SCAN+SOC single point with density of states (16 atoms, 50 k-points, 400-point k-mesh for the density of states): 1.8 min on 16 vCPUs (AMD EPYC).", "Together these used 3.0 vCPU-hours."]}}